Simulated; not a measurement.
{"formula": "Mo2Ir3B5", "space_group": "Imm2", "property": "plasma frequency and Fermi velocity", "method": {"name": "r²SCAN", "program": "The DFT code and BoltzTraP2 26.3.1", "known_error": "In our tests on 28 metals, its plasma frequencies missed the measured ones by 13% in the median and were mostly too high, most of all in the magnets Fe and FeSn, at 1.7 and 2.6 times the measured."}, "notes": ["BoltzTraP2 interpolated the bands from 363 irreducible k-points. The sums over the Fermi surface are at 300 K, without spin–orbit coupling. The plasma frequency is Drude's, unscreened. All electrons are taken to have one mean free path λ, which isn't calculated. Correlations that make electrons heavier are left out."], "structure": {"cell": {"a": 2.884, "b": 15.646, "c": 4.699}, "sites": [["Mo", "4d", 0, 0.3484, 0], ["Ir", "2a", 0, 0, 0.4976], ["Ir", "4d", 0, 0.0941, -0.0009], ["B", "2b", 0, 0.5, 0.3402], ["B", "4d", 0, 0.2202, 0.1979], ["B", "4d", 0, 0.2211, 0.8007]], "relaxed_in": "r²SCAN", "starting_structure": "a calculated one, made by putting other elements into a structure from the Materials Project or the Crystallography Open Database and relaxing it with the learned potential PET-OMat"}, "values": {"plasma_frequency_eV": 4.0, "rms_fermi_velocity_1e5_m_per_s": 4.51, "resistivity_times_mean_free_path_1e-16_ohm_m2": 15.2, "lowest_plasma_frequency_eV": 3.42, "highest_plasma_frequency_eV": 4.41, "resistivity_times_mean_free_path_along_best_axis_1e-16_ohm_m2": 13.9, "resistivity_times_mean_free_path_along_worst_axis_1e-16_ohm_m2": 18.1}, "ground_state": {"method": "r²SCAN", "program": "dft", "energy_above_hull_meV_per_atom": 0, "magnetic_order": "none"}, "notes_on_the_results": {"notes": ["The plasma frequency is 4.41 eV along c, 4.11 along a and 3.42 along b, with a root mean square of 4.00. On their own k-mesh, these sums have 0.32 states per eV and atom at the Fermi level.", "The resistivity times λ is 13.9 × 10⁻¹⁶ Ω m² along c, 14.2 along a and 18.1 along b, with a harmonic mean of 15.2."]}, "run_times": {"this_property": ["r²SCAN single point with band energies, 3 runs (10 atoms, 405 k-points): from 11 s (bands at 142 k-points) to 15 s (bands at 363 k-points) on 16 vCPUs (AMD EPYC), summing to 40 s.", "BoltzTraP2, band interpolation and Boltzmann transport, 2 runs (10 atoms, 6 bands): 4 s (142 irreducible k-points) and 5 s (363 irreducible k-points) on 4 vCPUs (AMD EPYC).", "Together these used 11 vCPU-minutes."]}}